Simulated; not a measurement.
{"formula": "Mg3Ir2In", "space_group": "Cmmm", "property": "plasma frequency and Fermi velocity", "method": {"name": "r²SCAN", "program": "The DFT code and BoltzTraP2 26.3.1", "known_error": "In our tests on 28 metals, its plasma frequencies missed the measured ones by 13% in the median and were mostly too high, most of all in the magnets Fe and FeSn, at 1.7 and 2.6 times the measured."}, "notes": ["BoltzTraP2 interpolated the bands from 6380 irreducible k-points. The sums over the Fermi surface are at 300 K, without spin–orbit coupling. The plasma frequency is Drude's, unscreened. All electrons are taken to have one mean free path λ, which isn't calculated. Correlations that make electrons heavier are left out."], "values": {"plasma_frequency_eV": 5.32, "rms_fermi_velocity_1e5_m_per_s": 7.95, "resistivity_times_mean_free_path_1e-16_ohm_m2": 14.6, "lowest_plasma_frequency_eV": 4.61, "highest_plasma_frequency_eV": 6.33, "resistivity_times_mean_free_path_along_best_axis_1e-16_ohm_m2": 10.1, "resistivity_times_mean_free_path_along_worst_axis_1e-16_ohm_m2": 19.5}, "structure": {"cell": {"a": 4.207, "b": 12.126, "c": 3.883}, "sites": [["Mg", "2a", 0, 0, 0], ["Mg", "4i", 0, 0.3215, 0], ["Ir", "4j", 0, 0.1641, 0.5], ["In", "2c", 0.5, 0, 0.5]], "relaxed_in": "r²SCAN", "starting_structure": "a calculated one from the Alexandria database"}, "ground_state": {"method": "r²SCAN", "program": "dft", "energy_above_hull_meV_per_atom": 101, "magnetic_order": "none"}, "notes_on_the_results": {"notes": ["The plasma frequency is 6.33 eV along c, 4.85 along b and 4.61 along a, with a root mean square of 5.32. On their own k-mesh, these sums have 0.28 states per eV and atom at the Fermi level.", "The resistivity times λ is 10.1 × 10⁻¹⁶ Ω m² along c, 18.3 along b and 19.5 along a, with a harmonic mean of 14.6."]}, "run_times": {"this_property": ["r²SCAN single point with band energies (6 atoms, 448 k-points, bands at 136 k-points): 15 s on 4 vCPUs (Intel Xeon).", "r²SCAN single point with band energies, 10 runs (6 atoms, 448 k-points): from 6 s (bands at 320 k-points) to 28 s (bands at 2,127 k-points) on 16 vCPUs, summing to 2.5 min.", "BoltzTraP2, band interpolation and Boltzmann transport, 4 runs (6 atoms, 5 bands): from 12 s (136 irreducible k-points) to 40 s (2,275 irreducible k-points) on 4 vCPUs (AMD EPYC), summing to 86 s.", "BoltzTraP2, band interpolation and Boltzmann transport (6 atoms, 5 bands, 6,380 irreducible k-points): 2.7 min on 32 vCPUs (AMD EPYC).", "Together these used 2.2 vCPU-hours."]}}